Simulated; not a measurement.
{"fragment": "Cp", "formula": "C5H5", "abbreviations": {"Cp": "cyclopentadienyl, C5H5"}, "face": "C54-TiSi₂(131)", "about": "Part of a network of reactions for the thermal atomic layer deposition of TiSi2 on itself. The slab was cut from the crystal at rev-vdW-DF2's lattice (a = 4.805, b = 8.267, c = 8.541 Å), and is 7.5 Å thick, with its lowest 50% of atoms held and Si and Ti outermost. In rev-vdW-DF2 its surface energy is 10% above that of the lowest face that was tried, (111), at chemical potentials midway between those of the film's equilibria with its two neighbouring solids. In rev-vdW-DF2's tests of this slab with Cl, CO and an adatom, a finer k-mesh than the energies' moved an energy of adsorption by up to 0.01 eV (0.8%), a wider cell (where the site was the same) by 0.008 eV (0.5%), and more held layers by 0.01 eV (0.7%), where the percentages are of those energies' mean size. By rev-vdW-DF2's static energies this ending would take up more Si even at the film's Si-poor limit, so a lone fragment here binds to a face that would probably be partly covered. The film is taken to be this form of the crystal, though it may grow in another, or be amorphous.", "method": "Plane-wave PAW DFT. rev-vdW-DF2 made the structures and vibrations, from starts that learned potentials proposed, and r²SCAN+rVV10, optB88-vdW and RPBE are single points on those structures. optB88-vdW is close kin to rev-vdW-DF2, so their agreement shows little, and RPBE has no dispersion, so it binds large fragments too weakly. A star marks what is adsorbed. Each fragment is alone in its cell on a clean face, where a film that grows is crowded and rough. Energies are electronic, with no zero-point energy unless they say so. The slab is Ti24Si48, with its lowest 36 atoms held, in a cell of 1.11 nm² by 22.5 Å, with a dipole correction. Its k-mesh is 2×2 shifted for structures and 3×3 shifted for energies, which are extrapolated from a Gaussian smearing of 0.2 eV. Each energy had a search for lower electronic states. rev-vdW-DF2's also tested for a magnet, and the other methods have spin only where it found one. Free molecules and solids were relaxed in rev-vdW-DF2 too, in cells and meshes of their own, and each method has one cutoff for them and the slab. Atoms count as bonded within 1.22 times the sum of their covalent radii plus 0.1 Å, and hollows of different stacking aren't told apart. Wavenumbers are with the slab held still, so by the reduced mass the stretch of a bond to one of its atoms is too low, by up to about half where that atom is much the lighter.", "search": "The learned potential PET-MAD relaxed 112 starts, which were made by docking it at random sites. It then tried 96 changes to the lowest. Another learned potential relaxed 144 more starts. DFT relaxed 4 of the proposed structures.", "known_errors": ["Against 9 binding energies of H, O and small molecules on Ru, Rh and Ir, derived from measurements, the mean absolute error was 0.33 eV (29% of the mean size) in rev-vdW-DF2, 0.49 (43%) in r²SCAN+rVV10, 0.33 (29%) in optB88-vdW and 0.29 (25%) in RPBE. In rev-vdW-DF2, all of them were too strong. RPBE's error is mostly that of NH₃ and two alkanes, which it binds too weakly or not at all. In rev-vdW-DF2, 7 differences between them of over 0.2 eV (0.61 on average) were 25% off, and 100% had the right sign. So rev-vdW-DF2 missed our pass mark (0.2 eV and 25%, with differences under 50% off and 85% right in sign). Trends between faces are barely tested. No measured case had a halogen, a precursor or a large ligand, or was on Mo or a compound.", "A random 75 early fragments were searched again, about three times as hard and from another seed. In rev-vdW-DF2 that found a state over 0.1 eV lower (3% of a mean formation energy) in 6 of them, by at most 0.8 eV. The larger ones among them had had about 50 to 65 starts on PET-MAD, where later ones have 112."], "first_starts_that_became_something_else_on_PET-MAD": {"cyclo[CCHCHCHCH]* + H*": 4}, "formation_energy_eV": {"reaction": "5 CH4(g) → (Cp)* + 7.5 H2(g)", "rev-vdW-DF2": 3.81, "r²SCAN+rVV10": 4.55, "optB88-vdW": 3.8, "RPBE": 5.4, "range": "1.60 eV, 36% of their mean size (0.75 eV without RPBE)", "signs": "agree"}, "in_rev-vdW-DF2": {"bonded": "C to 1 Ti (×5)", "bonds_to_the_slab_Å": {"C1–Ti(s)": [2.41], "C3–Ti(s)": [2.42], "C5–Ti(s)": [2.38], "C7–Ti(s)": [2.38], "C9–Ti(s)": [2.42]}, "own_bonds_Å": {"C1–C3": 1.42, "C3–C5": 1.42, "C5–C7": 1.42, "C1–C9": 1.42, "C7–C9": 1.42}, "bader_charge_e": -0.48, "bader_charges_e": {"C1": -0.14, "C3": -0.15, "C5": -0.14, "C7": -0.15, "C9": -0.14}, "work_function_eV": {"clean": 4.38, "with_it": 4.24}, "d_band_centre_of_the_bonded_atoms_when_clean_eV": 0.95, "largest_move_of_a_slab_atom_Å": 0.34, "wavenumbers_cm-1": "50 97 111 235 288 296 587 591 787 788 799 818 818 873 879 992 995 1044 1046 1109 1241 1349 1353 1410 1414 3127 3129 3140 3142 3150", "structure_Å": "C1 0.00 0.00 2.35; H2 -0.56 -0.93 2.42; C3 -0.55 1.31 2.34; H4 -1.61 1.55 2.43; C5 0.52 2.24 2.30; H6 0.42 3.33 2.34; C7 1.74 1.51 2.32; H8 2.74 1.93 2.36; C9 1.41 0.13 2.37; H10 2.12 -0.69 2.46; Ti(s) 0.65 1.01 0.26"}, "run_times": ["a search for a fragment's poses with the learned potential PET-MAD (82 atoms): 451 s on 16 vCPUs (AMD EPYC).", "relaxations with a learned potential, and not DFT (82 atoms): 24 s on one shared H100.", "rev-vdW-DF2 relaxation of a slab, 5 runs (72 to 82 atoms): 31 to 360 s each on 16 vCPUs (AMD EPYC, Intel Xeon).", "rev-vdW-DF2 single point on a slab, with a search for lower electronic states, 3 runs (72 to 82 atoms): 17 to 281 s each on 16 vCPUs (AMD EPYC, Intel Xeon).", "r²SCAN+rVV10 single point on a slab, with a search for lower electronic states, 2 runs (72 to 82 atoms): 84 to 97 s each on 16 vCPUs (AMD EPYC).", "optB88-vdW single point on a slab, with a search for lower electronic states, 2 runs (72 to 82 atoms): 41 to 54 s each on 16 vCPUs (AMD EPYC).", "RPBE single point on a slab, with a search for lower electronic states, 2 runs (72 to 82 atoms): 34 to 38 s each on 16 vCPUs (AMD EPYC, Intel Xeon).", "rev-vdW-DF2 force constants of an adsorbate by finite differences in the DFT code, 2 runs (82 atoms): 393 to 654 s each on 16 vCPUs (Intel Xeon)."]}